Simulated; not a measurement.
{"material": "amorphous As₅₀Se₅₀", "family": "infrared chalcogenide glasses", "design": {"base": "Se", "second": "As", "second_percent": 50, "third": null, "third_percent": 0, "fourth": null, "fourth_percent": 0}, "nominal_atomic_percent": {"As": 50.0, "Se": 50.0}, "method": "One cell of this glass, which learned potentials quenched from the melt and DFT then relaxed. One cell's values scatter about the glass's. The melts were cooled under a load, which was chosen to bring six trial glasses near their measured densities. So fast a quench leaves more disorder than a real glass has, and the composition may really crystallise or unmix. VASP then calculated the cells in r²SCAN+rVV10 at one k-point, without spin. A cell counts as relaxed if no force is over 0.15 eV/Å. A learned potential proposes how the ions follow a strain or a field, and directions in which it slides are pinned. That can leave one cell's modulus a fifth too high. The moduli are Voigt's averages, an upper bound. Neighbours are counted within 0.4 Å of the sum of their covalent radii but not across four-membered rings, and their means are over the atoms. The mean bond length averages each kind of bond's median. The formation energy is from the elements' crystals and molecules, whose runs had their own cutoff and k-meshes, with no correction. The electrons' responses are plain r²SCAN's. The spectrum is of independent electrons on a finer mesh, with the empty bands raised by HSE06's shift. Tauc's line is fitted where α is 100,000 to 400,000 per cm. The index is at 1550 nm, from that spectrum alone. The index leaves out the defects' absorption, below the Tauc gap or under 0.25 eV in r²SCAN. A nearly gapless cell's index can be a fifth from the others'.", "check_against_measurements": {"summary": "Against measurements on chalcogenide films and glasses, this method's mean error, and its root-mean-square error in a change, were: density 3% low and 4% (32 cases, and 1 with no value); Young's modulus 14% low and 20% (32 cases); index 7% high and 11% (18 cases); dielectric constant κ 4% high and 24% (8 cases, and 2 with no value); Tauc gap 22% low and 29% (27 cases). Over amorphous materials of all sorts, they were 1% high and 2% for 50 bond lengths, and 1% high and 13% for 53 coordination numbers. Between like materials the Tauc gap did no better than predicting no change. There were too few cases to judge dielectric constant κ. No formation energy or thermal conductivity was compared.", "properties": {"density": {"bar": "met", "least_change_taken_as_resolved": "10%"}, "Young's modulus": {"bar": "missed, with an error in a change of 20%, against a bar of 13% and 44% for predicting no change", "least_change_taken_as_resolved": "22%"}, "refractive index": {"bar": "missed, with an error in a change of 11%, against a bar of 3.5% and 22% for predicting no change", "least_change_taken_as_resolved": "13%"}, "mean bond length": {"bar": "missed, with an error in a change of 2.7% among films, against a bar of 2% and 22% for predicting no change", "least_change_taken_as_resolved": "4%"}, "mean coordination number": {"bar": "missed, with an error in a change of 13% (15% among films), against a bar of 10% and 69% for predicting no change", "least_change_taken_as_resolved": "17%"}}, "failed": {"Tauc gap, between like materials": "an error in a change of 29%, against a bar of 9% and 24% for predicting no change"}}, "atoms_in_the_cell": {"As": 50, "Se": 50}, "density_g_per_cm3": 4.455, "youngs_modulus_gpa": 17.013, "mean_coordination": 2.5, "mean_bond_length_angstrom": 2.436, "formation_energy_ev_per_atom": -0.017, "static_dielectric_constant": 11.472, "refractive_index": 3.022, "tauc_gap_ev": 1.286, "bulk_modulus_gpa": 15.311, "shear_modulus_gpa": 6.47, "electronic_dielectric_constant": 8.622, "hse06_gap_between_levels_at_gamma_ev": 1.081, "failures": [], "structure_from_the_learned_potential": {"cubic_cell_side_angstrom": 14.138, "positions_angstrom": {"As": [[6.727, 4.014, 11.35], [3.781, 10.557, 11.478], [6.588, 4.274, 6.044], [5.865, 4.714, 8.366], [13.539, 7.753, 10.155], [9.969, 3.5, 5.688], [13.383, 8.687, 6.65], [1.471, 13.723, 3.482], [0.292, 2.694, 10.65], [0.674, 2.102, 0.772], [7.062, 11.838, 7.54], [3.65, 2.141, 8.993], [11.382, 7.277, 6.591], [3.388, 11.792, 5.649], [1.575, 3.822, 12.499], [9.804, 9.843, 14.076], [2.913, 1.621, 3.46], [12.11, 2.997, 2.817], [13.786, 12.247, 5.93], [9.952, 2.201, 11.428], [8.286, 0.551, 5.13], [11.755, 2.106, 13.14], [5.199, 8.569, 11.81], [2.385, 12.445, 0.264], [8.757, 12.591, 2.287], [4.983, 5.929, 5.088], [11.807, 9.245, 3.382], [6.572, 7.127, 8.629], [13.293, 10.818, 0.736], [3.727, 7.28, 13.343], [6.149, 5.3, 1.499], [9.92, 6.271, 9.985], [8.697, 5.596, 6.135], [11.966, 4.582, 4.759], [5.747, 1.853, 12.185], [10.937, 6.2, 3.202], [4.229, 4.875, 2.98], [1.151, 6.976, 11.772], [8.282, 9.683, 7.03], [1.107, 5.492, 5.791], [9.176, 10.822, 10.692], [1.458, 9.954, 12.181], [5.756, 0.976, 8.488], [10.371, 12.876, 7.011], [12.591, 4.677, 8.047], [4.14, 8.378, 1.364], [4.976, 8.641, 6.073], [10.965, 6.62, 12.357], [9.126, 0.019, 12.366], [6.246, 1.179, 1.996]], "Se": [[2.399, 5.227, 10.697], [7.832, 7.207, 10.67], [14.013, 0.02, 1.705], [10.329, 12.953, 10.652], [4.92, 0.271, 3.812], [12.212, 8.632, 11.973], [13.241, 0.896, 11.694], [10.992, 2.918, 7.768], [4.459, 7.734, 9.659], [0.078, 5.587, 13.361], [13.916, 8.525, 4.316], [12.735, 4.375, 10.47], [6.918, 11.169, 9.859], [3.495, 9.666, 4.465], [7.753, 3.506, 9.225], [10.659, 0.075, 5.022], [1.103, 12.348, 12.387], [0.3, 0.371, 5.411], [12.625, 8.527, 1.218], [3.484, 1.801, 11.38], [12.237, 11.588, 2.772], [7.451, 12.558, 4.314], [4.849, 5.198, 13.626], [1.134, 7.322, 7.368], [0.299, 3.599, 2.615], [8.584, 10.156, 2.01], [11.031, 4.624, 1.372], [6.958, 13.343, 0.832], [6.514, 0.21, 10.659], [12.589, 12.843, 7.934], [10.646, 8.17, 8.671], [8.616, 6.033, 3.781], [0.601, 9.837, 9.935], [10.798, 0.164, 0.029], [4.8, 10.942, 7.524], [0.451, 3.611, 7.169], [7.034, 9.142, 5.017], [1.459, 10.498, 1.424], [2.768, 6.662, 2.464], [3.603, 14.004, 8.249], [10.277, 10.644, 6.026], [8.056, 10.923, 12.805], [8.639, 3.688, 12.807], [9.166, 7.515, 13.745], [4.462, 11.461, 13.589], [6.335, 7.644, 1.828], [3.321, 4.779, 6.414], [1.567, 11.434, 7.179], [8.278, 1.877, 3.112], [3.028, 1.886, 1.062]]}}, "structure_relaxed_by_dft": {"cubic_cell_side_angstrom": 14.208, "positions_angstrom": {"As": [[6.734, 4.142, 11.41], [3.743, 10.477, 11.593], [6.696, 4.291, 6.088], [5.978, 4.744, 8.411], [13.547, 7.661, 10.283], [10.076, 3.682, 5.616], [13.363, 8.75, 6.769], [1.652, 13.827, 3.435], [0.222, 2.701, 10.552], [0.679, 2.106, 0.761], [7.081, 11.72, 7.414], [3.896, 1.986, 8.839], [11.286, 7.485, 6.761], [3.494, 11.526, 5.737], [1.531, 3.742, 12.432], [9.751, 9.909, 14.075], [2.903, 1.801, 3.439], [12.211, 3.018, 2.951], [14.018, 12.316, 5.933], [9.923, 2.199, 11.565], [8.501, 0.639, 5.012], [11.869, 2.187, 13.148], [5.133, 8.454, 11.893], [2.337, 12.439, 0.269], [8.729, 12.707, 2.114], [5.061, 5.863, 5.092], [11.701, 9.317, 3.487], [6.612, 7.199, 8.697], [13.212, 10.957, 0.864], [3.68, 7.031, 13.369], [6.335, 5.355, 1.546], [9.921, 6.473, 9.974], [8.76, 5.727, 6.155], [12.03, 4.846, 4.68], [5.628, 2.06, 12.305], [10.88, 6.216, 2.968], [4.422, 4.741, 2.971], [1.178, 6.983, 11.815], [8.423, 9.613, 6.925], [1.183, 5.566, 5.807], [9.186, 10.959, 10.697], [1.407, 9.944, 12.269], [6.062, 0.833, 8.688], [10.526, 13.122, 7.025], [12.721, 4.889, 8.024], [3.972, 8.221, 1.304], [5.157, 8.479, 6.077], [10.886, 6.589, 12.43], [9.267, 0.008, 12.58], [6.289, 1.33, 1.984]], "Se": [[2.443, 5.192, 10.728], [7.821, 7.318, 10.77], [14.109, 0.057, 1.79], [10.461, 13.019, 10.843], [5.012, 0.684, 3.944], [12.265, 8.528, 12.166], [13.208, 0.908, 11.603], [11.053, 3.173, 7.736], [4.439, 7.711, 9.696], [0.111, 5.539, 13.373], [13.799, 8.534, 4.41], [12.748, 4.378, 10.447], [7.006, 11.554, 9.816], [3.398, 9.316, 4.651], [7.867, 3.553, 9.322], [10.885, 0.178, 4.982], [1.064, 12.362, 12.461], [0.605, 0.323, 5.464], [12.515, 8.659, 1.306], [3.481, 1.833, 11.232], [12.129, 11.673, 2.904], [7.685, 12.695, 4.3], [5.008, 5.06, 13.767], [1.023, 7.298, 7.471], [0.261, 3.713, 2.541], [8.459, 10.287, 1.894], [10.905, 4.357, 1.399], [6.738, 13.435, 0.901], [6.568, 0.292, 11.024], [12.749, 13.013, 7.893], [10.647, 8.473, 8.854], [8.64, 6.35, 3.836], [0.509, 9.777, 10.022], [10.999, 0.284, 0.121], [4.88, 10.697, 7.615], [0.405, 3.65, 7.072], [7.02, 9.353, 4.891], [1.306, 10.586, 1.512], [2.802, 6.402, 2.46], [3.975, 13.853, 8.305], [10.453, 10.767, 6.235], [7.992, 10.945, 12.784], [8.534, 3.644, 12.964], [9.138, 7.548, 13.86], [4.386, 11.3, 13.76], [6.231, 7.714, 1.804], [3.386, 4.828, 6.5], [1.63, 11.357, 7.255], [8.421, 1.916, 2.951], [3.059, 1.943, 1.037]]}}, "run_times": ["melt and quench on a learned NEP in LAMMPS, and an anneal on PET-MAD-S 1.6, 6 runs (100 atoms): 823 to 1,149 s each on 4 vCPUs (AMD EPYC, Intel Xeon).", "r²SCAN+rVV10 relaxation in VASP, 6 runs (100 atoms): 485 to 2,136 s each on 16 vCPUs (AMD EPYC, Intel Xeon).", "r²SCAN response to a field in VASP, with no result, 2 runs: 115 to 6,590 s each on 16 vCPUs (AMD EPYC).", "r²SCAN+rVV10 elastic constants in VASP, 6 runs (100 atoms): 748 to 1,583 s each on 16 vCPUs (AMD EPYC, Intel Xeon).", "HSE06 levels in VASP, 4 runs (100 atoms): 157 to 289 s each on 16 vCPUs (AMD EPYC, Intel Xeon).", "r²SCAN optical spectrum in VASP, 4 runs (100 atoms): 380 to 680 s each on 16 vCPUs (AMD EPYC, Intel Xeon).", "r²SCAN response to a field in VASP, 2 runs (100 atoms): 2,269 to 2,383 s each on 16 vCPUs (AMD EPYC).", "r²SCAN+rVV10 force constants in VASP, 2 runs (100 atoms): 287 to 697 s each on 16 vCPUs (AMD EPYC)."]}